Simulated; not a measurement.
{"formula": "La6Ag2N", "space_group": "P2_1/c", "property": "plasma frequency and Fermi velocity", "method": {"name": "r²SCAN", "program": "The DFT code and BoltzTraP2 26.3.1", "known_error": "In our tests on 28 metals, its plasma frequencies missed the measured ones by 13% in the median and were mostly too high, most of all in the magnets Fe and FeSn, at 1.7 and 2.6 times the measured."}, "notes": ["BoltzTraP2 interpolated the bands from 5952 irreducible k-points. The sums over the Fermi surface are at 300 K, without spin–orbit coupling. The plasma frequency is Drude's, unscreened. All electrons are taken to have one mean free path λ, which isn't calculated. Correlations that make electrons heavier are left out.", "These are the figures of the magnetic order that is given, and can change much with that order."], "caution": "The crystal's structure or ground state is in some doubt; see the notes after the results.", "values": {"plasma_frequency_eV": 1.77, "rms_fermi_velocity_1e5_m_per_s": 2.01, "resistivity_times_mean_free_path_1e-16_ohm_m2": 34.0, "lowest_plasma_frequency_eV": 1.56, "highest_plasma_frequency_eV": 1.98, "resistivity_times_mean_free_path_along_best_axis_1e-16_ohm_m2": 27.6, "resistivity_times_mean_free_path_along_worst_axis_1e-16_ohm_m2": 42.0, "spin_polarisation_of_current_percent": 5}, "structure": {"cell": {"a": 6.868, "b": 7.482, "c": 12.57, "beta": 122.74}, "sites": [["La", "4e", 0.1161, 0.0219, 0.2361], ["La", "4e", 0.2245, 0.7095, 0.0518], ["La", "4e", 0.3597, 0.1797, 0.0502], ["Ag", "4e", 0.306, 0.0902, 0.7451], ["N", "2a", 0, 0, 0]], "relaxed_in": "r²SCAN", "starting_structure": "a calculated one from the Alexandria database"}, "ground_state": {"method": "r²SCAN", "program": "dft", "energy_above_hull_meV_per_atom": 29, "magnetic_order": "ferromagnetic", "kind_of_order_is_decided_in_this_method": false}, "notes_on_the_results": {"notes": ["The plasma frequency is 1.98 eV along b, 1.73 at 13° from the normal to the bc plane and 1.56 at 13° from c, with a root mean square of 1.77.", "The resistivity times λ is 27.6 × 10⁻¹⁶ Ω m² along b, 35.5 at 18° from the normal to the bc plane and 42.0 at 18° from c, with a harmonic mean of 34.0.", "The mean plasma frequency is 1.28 eV for the majority spin and 1.22 eV for the minority spin, which add in squares. In these sums the two spins have 0.48 and 0.41 states per eV and atom, with root-mean-square velocities of 1.99 and 2.03 × 10⁵ m/s. With one relaxation time, the current's spin polarisation is 5%, in favour of the majority spin.", "The remaining notes are on the crystal's structure and ground state.", "The magnetic order is undecided, since a rougher run with opposed spins, which are slight within the atomic spheres, ended near or below parallel spins and wasn't followed up. DFT often gives a metal weak moments that the real one lacks, so this one's may not be real."]}, "run_times": {"this_property": ["r²SCAN single point with band energies, 23 runs (18 atoms, 168 k-points, spin-polarised): from 2.2 min (bands at 123 k-points) to 15 min (bands at 540 k-points) on 16 vCPUs, summing to 2.0 h.", "BoltzTraP2, band interpolation and Boltzmann transport, 5 runs (18 atoms): from 3 s (25 bands, 45 irreducible k-points) to 26 s (26 bands, 2,159 irreducible k-points) on 4 vCPUs (AMD EPYC), summing to 43 s.", "BoltzTraP2, band interpolation and Boltzmann transport (18 atoms, 26 bands, 5,952 irreducible k-points): 2.8 min on 32 vCPUs (AMD EPYC).", "Together these used 33 vCPU-hours."]}}